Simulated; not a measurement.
{"formula": "Cs3Pb4Cl12", "space_group": "Im-3", "property": "plasma frequency and Fermi velocity", "method": {"name": "r²SCAN+rVV10", "program": "The DFT code and BoltzTraP2 26.3.1", "known_error": "In our tests on 28 metals, its plasma frequencies missed the measured ones by 13% in the median and were mostly too high, most of all in the magnets Fe and FeSn, at 1.7 and 2.6 times the measured."}, "notes": ["BoltzTraP2 interpolated the bands from 24 irreducible k-points. The sums over the Fermi surface are at 300 K, without spin–orbit coupling. The plasma frequency is Drude's, unscreened. All electrons are taken to have one mean free path λ, which isn't calculated. Correlations that make electrons heavier are left out."], "caution": "The crystal's structure or ground state is in some doubt; see the notes after the results.", "structure": {"cell": {"a": 11.079}, "sites": [["Cs", "6b", 0, 0.5, 0.5], ["Pb", "8c", 0.25, 0.25, 0.25], ["Cl", "24g", 0, 0.2402, 0.2762]], "relaxed_in": "r²SCAN+rVV10", "starting_structure": "a calculated one from the Alexandria database"}, "values": {"plasma_frequency_eV": 1.8, "rms_fermi_velocity_1e5_m_per_s": 5.06, "resistivity_times_mean_free_path_1e-16_ohm_m2": 81.4}, "ground_state": {"method": "r²SCAN+rVV10", "program": "dft", "energy_above_hull_meV_per_atom": 63, "magnetic_order": "none"}, "notes_on_the_results": {"notes": ["On their own k-mesh, these sums have 0.17 states per eV and atom at the Fermi level.", "The remaining notes are on the crystal's structure and ground state.", "In our runs, under 1% of the halogen-rich crystals that began from a measured structure were metals without moments. So the real crystal may distort, split its valences or take moments, and have a gap, though HSE06 seldom opened one in such a metal's own structure."]}, "run_times": {"this_property": ["r²SCAN+rVV10 single point with band energies, 3 runs (19 atoms, 4×4×4 k-mesh): from 5 s (bands at 11 k-points) to 87 s (bands at 320 k-points) on 16 vCPUs, summing to 1.7 min.", "BoltzTraP2, band interpolation and Boltzmann transport, 2 runs (19 atoms, 3 bands): 3 s (11 irreducible k-points) and 3 s (24 irreducible k-points) on 4 vCPUs (Intel Xeon).", "Together these used 28 vCPU-minutes."]}}